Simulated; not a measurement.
{"formula": "InCrSe2", "space_group": "R3m", "property": "band gap", "method": {"name": "HSE06, without phonons or spin–orbit coupling", "program": "dft", "known_error": "In our tests HSE06 left no gap in two magnets that are measured to have one of about 1 eV or more."}, "notes": ["The calculation keeps the crystal's symmetry, so it could miss a gap that needs orbitals or charges to order, or atoms to pair.", "The remaining notes are on the crystal's structure and ground state.", "Without a U, r²SCAN can turn an insulating sulfide or selenide with moments into a metal, as r²SCAN did GaV₄S₈ in our tests, though most such metals had no gap in HSE06 either.", "r²SCAN can give a metal moments that are too large, or that the real one lacks, and can choose the wrong order."], "values": {"band_gap_eV": 0.0}, "structure": {"cell": {"a": 3.75, "c": 22.505}, "sites": [["In", "3a", 0, 0, 0], ["Cr", "3a", 0, 0, 0.1659], ["Se", "3a", 0, 0, 0.5596], ["Se", "3a", 0, 0, 0.7707]], "relaxed_in": "r²SCAN", "starting_structure": "a calculated one from the Alexandria database"}, "ground_state": {"method": "r²SCAN", "program": "dft", "energy_above_hull_meV_per_atom": 65, "band_gap_eV": 0.0, "magnetic_order": "ferromagnetic"}, "notes_on_the_results": {"notes": ["Neither spin has a gap at the Fermi level in HSE06."]}, "run_times": {"this_property": ["HSE06 single point with band energies, 2 runs (4 atoms, 196 k-points, bands at 3 k-points, spin-polarised): 45 to 47 s each on 16 vCPUs (AMD EPYC).", "PBEsol+U single point, 6 runs (4 atoms, 32 k-points, spin-polarised): 6 to 9 s each on 4 vCPUs (AMD EPYC), summing to 43 s.", "PBEsol+U search for the lowest filling of the orbitals (4 atoms, 32 k-points, spin-polarised, light settings): 29 s on 4 vCPUs (AMD EPYC).", "Together these used 29 vCPU-minutes."]}}